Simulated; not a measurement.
{"formula": "Y2ScAgO", "space_group": "P4/mmm", "property": "electric field gradients and quadrupole couplings", "method": {"name": "r²SCAN", "program": "dft", "known_error": "In our tests on 74 crystals, 83 quadrupole couplings of various elements lay typically 10% from the measured ones, and within 25% four times in five, though small ones can be far off."}, "notes": ["The gradients are for atoms at rest. Vzz is the tensor's principal value of largest size. A coupling is the size of eQVzz/h, for the isotope's tabulated quadrupole moment Q (Stone, IAEA, INDC(NDS)-0833, 2021)."], "caution": "Some of these results are doubtful; see the notes after them.", "values": {"sites": {"Y": {"Vzz_1e21_V_per_m2": -0.89, "asymmetry": 0.63}, "Sc": {"Vzz_1e21_V_per_m2": -4.66, "asymmetry": 0.0, "Vzz_axis": "along c (towards a neighbouring O)", "isotope": "45Sc", "quadrupole_coupling_size_MHz": 24.8, "highest_NQR_line_MHz": 5.31}, "Ag": {"Vzz_1e21_V_per_m2": 5.21, "asymmetry": 0.0}, "O": {"Vzz_1e21_V_per_m2": -1.01, "asymmetry": 0.0, "isotope": "17O", "quadrupole_coupling_size_MHz": 0.625, "highest_NQR_line_MHz": 0.188}}}, "structure": {"cell": {"a": 4.807, "c": 4.305}, "sites": [["Y", "2e", 0, 0.5, 0.5], ["Sc", "1a", 0, 0, 0], ["Ag", "1c", 0.5, 0.5, 0], ["O", "1b", 0, 0, 0.5]], "relaxed_in": "r²SCAN", "starting_structure": "a calculated one from the Alexandria database"}, "ground_state": {"method": "r²SCAN", "program": "dft", "energy_above_hull_meV_per_atom": 76, "magnetic_order": "none"}, "notes_on_the_results": {"notes": ["At Y, Ag and O, a coarser mesh of k-points may change the gradient by up to a quarter, or by 0.04 × 10²¹ V/m² where it is small."]}, "run_times": {"this_property": ["r²SCAN single point with electric field gradients, 2 runs (5 atoms): 15 s (1,936 k-points) and 23 s (3,744 k-points) on 4 vCPUs (AMD EPYC)."]}}